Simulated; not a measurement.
{"formula": "CsNiBr3", "space_group": "P6_3/mmc", "property": "electric field gradients and quadrupole couplings", "method": {"name": "r²SCAN+U+rVV10 (U = 2.4 eV on Ni)", "program": "our DFT code", "known_error": "In our tests on 74 crystals, none a known magnet or with a U, 83 quadrupole couplings lay typically 10% from the measured ones, but small ones can be far off, and in four salts with nearly degenerate d orbitals Fe's Mössbauer splittings were mostly 1.6 to 3 times too large."}, "notes": ["The gradients are for atoms at rest. Vzz is the tensor's principal value of largest size. A coupling is the size of eQVzz/h, for the isotope's tabulated quadrupole moment Q (Stone, IAEA, INDC(NDS)-0833, 2021).", "The gradient at Ni is less sure than the known error says. In our repeats of gradients over 0.3 × 10²¹ V/m² that passed our other checks, our DFT code's and VASP's sizes differed by over a quarter at 17 of 48 sites of Ni and 12 of 44 of Ir, against 4% of all others.", "The gradients are those of the magnetic state, whose order, uneven filling of the orbitals or slight distortion can give a site a gradient or an asymmetry that the structure's symmetry forbids. Where it makes a site's atoms differ, the largest is given. An NQR line leaves out the hyperfine field of that order, which would split it.", "The remaining notes are on the crystal's structure and ground state.", "In our tests on five chlorides and bromides, the gap in r²SCAN with a U was up to 1.5 eV too narrow.", "r²SCAN+U+rVV10 can choose the wrong magnetic order, or give one to a crystal that really has none."], "structure": {"cell": {"a": 7.453, "c": 6.225}, "sites": [["Cs", "2c", "1/3", "2/3", 0.25], ["Ni", "2a", 0, 0, 0], ["Br", "6h", 0.842, 0.684, 0.25]], "relaxed_in": "r²SCAN+U+rVV10 (U = 2.4 eV on Ni)", "starting_structure": "a measured one from the Crystallography Open Database"}, "values": {"sites": {"Cs": {"Vzz_1e21_V_per_m2": 3.88, "asymmetry": 0.0, "isotope": "133Cs", "quadrupole_coupling_size_MHz": 0.322, "highest_NQR_line_MHz": 0.069}, "Ni": {"Vzz_1e21_V_per_m2": 0.25, "asymmetry": 0.03, "isotope": "61Ni", "quadrupole_coupling_size_MHz": 0.999, "highest_NQR_line_MHz": 0.499}, "Br": {"Vzz_1e21_V_per_m2": -18.0, "asymmetry": 0.51, "Vzz_axis": "at right angles to c", "isotope": "79Br", "quadrupole_coupling_size_MHz": 134, "highest_NQR_line_MHz": 70.1}}}, "ground_state": {"method": "r²SCAN+U+rVV10", "program": "our DFT code", "energy_above_hull_meV_per_atom": 0, "magnetic_order": "antiferromagnetic"}, "notes_on_the_results": {"notes": ["By Löwdin's projections, Br's p orbital along the axis of Vzz holds 1.89 electrons, and the two across it 1.79 each on average. These counts move charge from anions to cations, so they compare only between sites with like neighbours, and to about 0.03 electron. In our tests an imbalance of under 0.2 electron followed the gradient poorly."]}, "run_times": {"this_property": ["Our DFT code, r²SCAN+U+rVV10 single point with electric field gradients (20 atoms, 108 k-points, spin-polarised): 33 s on 16 vCPUs (AMD EPYC).", "Our DFT code, r²SCAN+U+rVV10 single point (20 atoms, 108 k-points, spin-polarised): 47 s on 16 vCPUs (AMD EPYC).", "Together these used 21 vCPU-minutes."]}}